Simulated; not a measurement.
{"formula": "LiMgAsO4", "space_group": "Pnma", "property": "large polarons", "method": {"name": "r²SCAN, by Fröhlich's model and Feynman's solution of it, from the band masses, the Born charges and the vibrations at Γ", "program": "dft", "known_error": "In our tests on six simple semiconductors and halides, the electrons' coupling lay within 20% of the value that follows from measurements in five (listed by Devreese, arXiv:cond-mat/0004497) and was half of it in CuCl (whose measured phonon we took from memory), and holes, edges of d or f bands and compounds of Pb, Bi or Po weren't tested."}, "notes": ["Spin–orbit coupling is left out. Where an edge is made of the levels of As, other than s levels, it can change that carrier's mass severalfold, and the other values change with the mass.", "Masses are in electron masses, at the polar phonons' energy from each band edge, and α is the Fröhlich coupling. The model leaves out short-range forces, which can trap a carrier whatever its α.", "The remaining notes are on the crystal's structure and ground state.", "The gap in r²SCAN is typically 20 to 30% too narrow, by our tests."], "caution": "Some of these results are doubtful; see the notes after them.", "structure": {"cell": {"a": 10.404, "b": 5.958, "c": 4.866}, "sites": [["Li", "4a", 0, 0, 0], ["Mg", "4c", 0.2257, 0.25, 0.4921], ["As", "4c", 0.4063, 0.25, 0.9325], ["O", "4c", 0.0555, 0.25, 0.7046], ["O", "4c", 0.4026, 0.25, 0.2766], ["O", "8d", 0.1701, 0.531, 0.2773]], "relaxed_in": "r²SCAN", "starting_structure": "a calculated one from the Materials Project"}, "values": {"electron_frohlich_coupling": 2.19, "electron_polaron_binding_meV": 164, "electron_polaron_mass_m_e": 0.78, "hole_frohlich_coupling": 5.33, "hole_polaron_binding_meV": 423, "hole_polaron_mass_m_e": null, "mean_longitudinal_polar_phonon_meV": 73}, "ground_state": {"method": "r²SCAN", "program": "dft", "energy_above_hull_meV_per_atom": 3, "magnetic_order": "none"}, "notes_on_the_results": {"notes": ["ε∞ is 2.86 and ε₀ is 7.73, and 1/ε∞ − 1/ε₀, as a mean over directions, is 0.221. The longitudinal polar modes that screen most lie between 52 and 113 meV.", "Electrons, at Γ: the conductivity mass is 0.51, and α uses ⟨√m⟩² = 0.51. Summed over the polar modes, α is 2.19, and with a mean phonon of 73 meV the length √(ħ/2mω) is 10.1 Å. The polaron is bound by 164 meV, and its mass is 0.78.", "Holes, at Γ: the conductivity mass is 2.8, and α uses ⟨√m⟩² = 3.1. Summed over the polar modes, α is 5.33, and with a mean phonon of 73 meV the length √(ħ/2mω) is 4.1 Å. The polaron is bound by 423 meV, and its mass is 19. With the band's anisotropy, the coupling is taken to add to the polaron's mass as α = 5.96 would in a round band. By direction and band, the masses run from about 1.7 to 6.5 or more, so one mass stands for them only roughly. The polaron's mass counts as no value, since at so strong a coupling it rises steeply with any error in α, and the carrier may trap itself."]}, "run_times": {"this_property": ["r²SCAN DFPT Γ-point phonons, permittivity and Born charges with their ground state (28 atoms, 36 k-points, further k-points of its own for the field's response): 58 s on 16 vCPUs (AMD EPYC).", "r²SCAN single point with band energies (28 atoms, 36 k-points, bands at 56 k-points): 10 s on 16 vCPUs (AMD EPYC).", "Together these used 18 vCPU-minutes."]}}